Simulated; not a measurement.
{"formula": "CrMn4Co3", "space_group": "P4/mmm", "property": "Bader charges", "method": {"name": "r²SCAN, with Bader's analysis of the density", "program": "our DFT code", "known_error": "In our tests on over 100 crystals, our DFT code's and VASP's mean charges of an element differed by 0.01 e in the median, and by about 0.3 e at most, in perchlorates, where our DFT code's match a calculation with all the electrons."}, "notes": ["Sites are numbered by element in the order of the structure's list, and are given only where an element's atoms differ by 0.05 e or more.", "A Bader charge is not an oxidation state: in a salt it's usually smaller, and in an alloy it also counts how the atoms share the space.", "Our own script averages the atoms' charges, and gives any maximum of the density on a bond between two like atoms of a non-metal or metalloid to those atoms.", "Electrons between the atoms, as in an electride, count as an atom's unless the density has a maximum there.", "The remaining notes are on the crystal's structure and ground state.", "r²SCAN puts the magnetic metals Cr, Fe and Co too low in energy beside many of their compounds, so one that has been made can seem unstable, most of all where that element is among its competing phases.", "r²SCAN can give a metal moments that are too large, or that the real one lacks, and can choose the wrong order.", "r²SCAN's large moments on Mn made several metals' volumes over 5% too large in our tests."], "values": {"mean_charges_e": {"Cr": 0.23, "Mn": 0.31, "Co": -0.49}, "charges_of_unlike_sites_e": {"Mn1": 0.15, "Mn2": 0.47}, "mean_basin_volumes_Å3": {"Cr": 12.4, "Mn": 11.4, "Co": 12.8}}, "structure": {"cell": {"a": 2.897, "c": 11.463}, "sites": [["Cr", "1a", 0, 0, 0], ["Mn", "2h", 0.5, 0.5, 0.1348], ["Mn", "2h", 0.5, 0.5, 0.3783], ["Co", "1b", 0, 0, 0.5], ["Co", "2g", 0, 0, 0.2543]], "relaxed_in": "r²SCAN", "starting_structure": "a calculated one from the Alexandria database"}, "ground_state": {"method": "r²SCAN", "program": "our DFT code", "energy_above_hull_meV_per_atom": 46, "magnetic_order": "ferrimagnetic"}, "run_times": {"this_property": ["Our DFT code, r²SCAN single point with Bader charges (8 atoms, 864 k-points, spin-polarised): 92 s on 4 vCPUs (AMD EPYC)."]}}